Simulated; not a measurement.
{"formula": "Cs2Cu3CoF10", "space_group": "P-1", "property": "magnetic ordering temperature, exchange couplings and magnons", "method": {"name": "r²SCAN+U (U = 3 eV on Cu and 2.3 eV on Co) fit to collinear orders' energies, with a classical Monte Carlo", "program": "The DFT code and UppASD 6.0.2", "known_error": "On oxides and fluorides with a U it was mostly too low, and came within a quarter of the measured ordering temperature for 7 of 9 in our first test but only 1 of 11 in a second, where it gave 0.1 to 2 times the measured one, and it was far too high for a ferromagnetic iodide."}, "notes": ["The couplings are from the energies of collinear orders, with the relaxed crystal held. 12 runs were made, in cells of up to 32 atoms. The k-meshes have 24 to 48 points.", "The Curie–Weiss temperature is much rougher than an ordering temperature, and can have the wrong sign where couplings compete.", "With a U the couplings and magnons may still be too strong. Classical spins order too low, which can hide that in the temperature.", "An element's sites are numbered as they come in the structure.", "The remaining notes are on the crystal's structure and ground state.", "In our tests on five chlorides and bromides, the gap in r²SCAN with a U was up to 1.5 eV too narrow. We have tested no fluoride, whose gap may be several eV too narrow.", "r²SCAN+U can choose the wrong magnetic order, or give one to a crystal that really has none.", "Where Cu is beyond divalent, the gap and the moments can be false: r²SCAN with a U gave both to LaCuO₃, whose films are paramagnetic metals (Wang et al., arXiv:2504.07369, 2025)."], "structure": {"cell": {"a": 6.475, "b": 6.795, "c": 7.171, "alpha": 98.37, "beta": 116.39, "gamma": 110.4}, "sites": [["Cs", "2i", 0.2253, 0.367, 0.6306], ["Cu", "1a", 0, 0, 0], ["Cu", "1c", 0, 0.5, 0], ["Cu", "1d", 0.5, 0, 0], ["Co", "1f", 0.5, 0, 0.5], ["F", "2i", 0.1347, 0.7266, 0.9064], ["F", "2i", 0.1846, 0.0302, 0.3019], ["F", "2i", 0.2814, 0.6612, 0.3013], ["F", "2i", 0.3183, 0.1906, 0.0233], ["F", "2i", 0.3505, 0.9502, 0.6939]], "relaxed_in": "r²SCAN+U (U = 3 eV on Cu and 2.3 eV on Co)", "starting_structure": "a calculated one from the Alexandria database"}, "values": {"curie_temperature_K": null}, "ground_state": {"method": "r²SCAN+U", "program": "dft", "energy_above_hull_meV_per_atom": 1, "magnetic_order": "ferrimagnetic"}, "notes_on_the_results": {"notes": ["Without a U, this fit gave KCuF₃ five times its measured temperature, so with spins on Cu none of the figures below is given as a value.", "They are fitted to E = −Σ J e·e over pairs of unit vectors, so a positive J favours parallel spins. There are 7 couplings, out to 5.4 Å, which take in those of longer bonds. Of the couplings, 1 is too small to tell from none, and taken as none. The fit misses the energies by 0.06 meV per spin, where those energies span 17 meV per spin. The spins are Cu1 1.0, Cu2 1.0, Cu3 1.0 and Co 3.0 μB, by the orders' net moments.", "The chief couplings in meV, each with the first atom's number of such neighbours and how their spins lie: Cu1–Cu3 −0.10 (2 at 3.24 Å, parallel); Cu1–Cu2 −0.15 (2 at 3.40 Å, parallel); Cu3–Co −4.53 (2 at 3.59 Å, opposed); Cu1–Co −6.28 (2 at 3.61 Å, opposed); Cu2–Co −5.69 (2 at 3.65 Å, opposed); Cu2–Cu3 −0.81 (2 at 3.79 Å, parallel).", "All of one atom's couplings add up to: Cu1 +12.0, Cu2 +9.46, Cu3 +7.24, Co +33.0 meV. In such a sum each counts as positive where it favours this order. In the model, parallel spins lie 17 meV per spin above this order, with the structure held.", "In the model this order is stable against every small turn, so no spiral, canting or other order lies lower.", "In a classical Monte Carlo (UppASD) it orders at 34 K, against 72 K in mean field. The Curie–Weiss temperature is −65 K for these classical spins.", "Magnons, by UppASD's linear spin-wave theory without anisotropy: their band is 24 meV wide, and long waves travel at 10.0 km/s in the fastest direction and 3.8 in the slowest.", "With the same couplings, quantum spins that all had one S would have mean-field and Curie–Weiss temperatures (S + 1)/S times as large as these classical ones. But the model's moments differ in size, and if the real spins do too, no such factor holds."]}, "run_times": {"this_property": ["r²SCAN+U single point, 12 runs (spin-polarised): from 13 s (16 atoms, 48 k-points) to 63 s (32 atoms, 24 k-points) on 16 vCPUs, summing to 5.6 min.", "UppASD, classical Heisenberg Monte Carlo temperature scan with the model's ground state and spin waves (4 spins and 12 couplings per cell, supercells of some thousands of spins): 16 s on 16 vCPUs (Intel Xeon).", "Together these used 93 vCPU-minutes."]}}